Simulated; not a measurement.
{"formula": "SrAu6Zn6", "space_group": "Immm", "property": "plasma frequency and Fermi velocity", "method": {"name": "r²SCAN", "program": "The DFT code and BoltzTraP2 26.3.1", "known_error": "In our tests on 28 metals, its plasma frequencies missed the measured ones by 13% in the median and were mostly too high, most of all in the magnets Fe and FeSn, at 1.7 and 2.6 times the measured."}, "notes": ["BoltzTraP2 interpolated the bands from 1220 irreducible k-points. The sums over the Fermi surface are at 300 K, without spin–orbit coupling. The plasma frequency is Drude's, unscreened. All electrons are taken to have one mean free path λ, which isn't calculated. Correlations that make electrons heavier are left out."], "values": {"plasma_frequency_eV": 5.69, "rms_fermi_velocity_1e5_m_per_s": 8.88, "resistivity_times_mean_free_path_1e-16_ohm_m2": 14.1, "lowest_plasma_frequency_eV": 5.15, "highest_plasma_frequency_eV": 6.51, "resistivity_times_mean_free_path_along_best_axis_1e-16_ohm_m2": 11.3, "resistivity_times_mean_free_path_along_worst_axis_1e-16_ohm_m2": 16.3}, "structure": {"cell": {"a": 5.21, "b": 9.043, "c": 9.44}, "sites": [["Sr", "2a", 0, 0, 0], ["Au", "4g", 0, 0.3395, 0], ["Au", "4i", 0, 0, 0.3466], ["Au", "4j", 0.5, 0, 0.1888], ["Zn", "4h", 0, 0.2622, 0.5], ["Zn", "8k", 0.25, 0.25, 0.25]], "relaxed_in": "r²SCAN", "starting_structure": "a calculated one from the Alexandria database"}, "ground_state": {"method": "r²SCAN", "program": "dft", "energy_above_hull_meV_per_atom": 30, "magnetic_order": "none"}, "notes_on_the_results": {"notes": ["The plasma frequency is 6.51 eV along b, 5.30 along c and 5.15 along a, with a root mean square of 5.69. On their own k-mesh, these sums have 0.27 states per eV and atom at the Fermi level.", "The resistivity times λ is 11.3 × 10⁻¹⁶ Ω m² along b, 15.9 along c and 16.3 along a, with a harmonic mean of 14.1."]}, "run_times": {"this_property": ["r²SCAN single point with band energies, 8 runs (13 atoms, 256 k-points): from 17 s (bands at 72 k-points) to 41 s (bands at 320 k-points) on 16 vCPUs (AMD EPYC), summing to 4.0 min.", "BoltzTraP2, band interpolation and Boltzmann transport, 4 runs (13 atoms, 6 bands): from 13 s (72 irreducible k-points) to 23 s (1,220 irreducible k-points) on 4 vCPUs (AMD EPYC), summing to 70 s.", "Together these used 69 vCPU-minutes."]}}